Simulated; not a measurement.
{"formula": "RbFe2Br8", "space_group": "C2/m", "property": "band gap", "method": {"name": "HSE06, without phonons or spin–orbit coupling", "program": "dft", "known_error": "In our tests HSE06 left no gap in two magnets that are measured to have one of about 1 eV or more."}, "notes": ["The calculation keeps the crystal's symmetry, so it could miss a gap that needs orbitals or charges to order, or atoms to pair.", "The remaining notes are on the crystal's structure and ground state.", "r²SCAN+U+rVV10 can choose the wrong magnetic order, or give one to a crystal that really has none."], "caution": "The crystal's structure or ground state is in some doubt; see the notes after the results.", "values": {"band_gap_eV": 0.0, "sizes_of_the_largest_moments_within_atomic_spheres_μB": {"Fe": 3.87, "Br": 0.14}}, "structure": {"cell": {"a": 13.796, "b": 6.605, "c": 8.859, "beta": 111.68}, "sites": [["Rb", "2a", 0, 0, 0], ["Fe", "4i", 0.2001, 0, 0.6719], ["Br", "4i", 0.1791, 0, 0.3996], ["Br", "4i", 0.376, 0, 0.8427], ["Br", "8j", 0.1072, 0.2618, 0.739]], "relaxed_in": "r²SCAN+U+rVV10 (U = 2.5 eV on Fe)", "starting_structure": "a calculated one from the Alexandria database"}, "ground_state": {"method": "r²SCAN+U+rVV10", "program": "dft", "energy_above_hull_meV_per_atom": 95, "band_gap_eV": 0.0, "magnetic_order": "antiferromagnetic"}, "notes_on_the_results": {"notes": ["The remaining notes are on the crystal's structure and ground state.", "The ground state's Fermi level lies about 0.7 eV below a gap of about 1.2 eV, with 1 hole between them for every 11 atoms.", "The crystal comes out as a metal with its U, which suits insulators: a U favours moments, and an order of charges or orbitals that would open a gap can be missed."]}, "run_times": {"this_property": ["HSE06 single point with band energies (11 atoms, 45 k-points, bands at 8 k-points, spin-polarised): 89 s on 16 vCPUs (Intel Xeon).", "HSE06 single point with band energies (11 atoms, 45 k-points, bands at 8 k-points, spin-polarised): 63 s on 32 vCPUs (Intel Xeon).", "PBEsol+U single point, 2 runs (11 atoms, 12 k-points, spin-polarised): 12 to 17 s each on 4 vCPUs (Intel Xeon).", "PBEsol+U search for the lowest filling of the orbitals (11 atoms, 12 k-points, spin-polarised, light settings): 21 s on 4 vCPUs (Intel Xeon).", "Together these used 61 vCPU-minutes."]}}